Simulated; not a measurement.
{"formula": "Y6Au2Zn", "space_group": "Immm", "property": "Mössbauer parameters", "of": {"nucleus": "197Au"}, "method": {"name": "r²SCAN", "program": "dft", "known_error": "Those of linear gold(I) were 11 to 38% too small, and those of square-planar gold(III) up to 1.9 mm/s off, most of all where the measured one is near zero."}, "notes": ["Spin–orbit coupling is left out, which can move the gradients at and beside Au. In our tests it moved some heavy elements' by next to nothing, and Bi's in Bi₂Se₃ by over half.", "Where the asymmetry is near 1, the signs and Vzz's axis say little.", "The line was fitted to shifts from −1.47 to +2.45 mm/s, so one outside that range may be further off."], "structure": {"cell": {"a": 9.675, "b": 9.769, "c": 10.281}, "sites": [["Y", "8l", 0, 0.307, 0.2391], ["Y", "8m", 0.2107, 0, 0.1696], ["Y", "8n", 0.2791, 0.3224, 0], ["Au", "4g", 0, 0.1539, 0], ["Au", "4i", 0, 0, 0.3634], ["Zn", "2b", 0, 0.5, 0.5], ["Zn", "2d", 0.5, 0, 0.5]], "relaxed_in": "r²SCAN", "starting_structure": "a guess, made by putting other elements into a known structure and scaling its cell"}, "values": {"sites": {"Au1": {"isomer_shift_mm_per_s": null, "quadrupole_splitting_mm_per_s": 4.6, "Vzz_1e21_V_per_m2": 38.1, "asymmetry": 0.94, "Vzz_axis": "along c"}, "Au2": {"isomer_shift_mm_per_s": null, "quadrupole_splitting_mm_per_s": -2.66, "Vzz_1e21_V_per_m2": -25.0, "asymmetry": 0.1, "Vzz_axis": "along b"}}}, "ground_state": {"method": "r²SCAN", "program": "dft", "energy_above_hull_meV_per_atom": 76, "magnetic_order": "none"}, "notes_on_the_results": {"notes": ["The parameters are for atoms at rest. Velocities are for the γ ray of 77.3 keV. The splitting has the sign of eQVzz, for the ground level's tabulated quadrupole moment Q of +547 mb (Stone, IAEA, INDC(NDS)-0833, 2021). A site's number counts its element's sites in the structure's order.", "At Au1 the isomer shift comes out as +6.88 mm/s.", "At Au2 the isomer shift comes out as +7.00 mm/s.", "By Löwdin's projections in the DFT code, Au1's d orbitals hold 9.54 electrons, and dxy + dx²−y² − (dxz + dyz)/2 − dz² is +0.01, with z along the axis of Vzz; Au2's d orbitals hold 9.55 electrons, and dxy + dx²−y² − (dxz + dyz)/2 − dz² is −0.02, with z along the axis of Vzz. These counts move charge from anions to cations, so they compare only between sites with like neighbours, and to about 0.03 electron. A positive imbalance makes Vzz more positive, but uneven p orbitals, which aren't counted, often outweigh it.", "The isomer shift is against a source in Pt, from the density at the nucleus by a straight line that is fitted to the measured shifts of 12 sites. It misses those by nearly a fifth of their range, so the shift isn't given as a value."]}, "run_times": {"this_property": ["r²SCAN single point with electric field gradients (18 atoms, 500 k-points): 7.1 min on 4 vCPUs (Intel Xeon).", "r²SCAN single point with electric field gradients on a coarser k-mesh as a check (18 atoms, 192 k-points): 94 s on 4 vCPUs (Intel Xeon).", "r²SCAN single point (18 atoms, 192 k-points): 33 s on 16 vCPUs (Intel Xeon).", "Together these used 44 vCPU-minutes."]}}